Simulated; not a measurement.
{"formula": "Ti4Mo3Zn", "space_group": "Pmmm", "property": "electric field gradients and quadrupole couplings", "method": {"name": "r²SCAN", "program": "dft", "known_error": "In our tests on 74 crystals, 83 quadrupole couplings of various elements lay typically 10% from the measured ones, and within 25% four times in five, though small ones can be far off."}, "notes": ["The gradients are for atoms at rest. Vzz is the tensor's principal value of largest size. A coupling is the size of eQVzz/h, for the isotope's tabulated quadrupole moment Q (Stone, IAEA, INDC(NDS)-0833, 2021). A site's number counts its element's sites in the structure's order."], "caution": "Some of these results are doubtful; see the notes after them.", "values": {"sites": {"Ti1": {"Vzz_1e21_V_per_m2": -0.39, "asymmetry": 0.31, "isotope": "49Ti", "quadrupole_coupling_size_MHz": 2.33, "highest_NQR_line_MHz": 0.495}, "Ti2": {"Vzz_1e21_V_per_m2": 2.53, "asymmetry": 0.04, "isotope": "49Ti", "quadrupole_coupling_size_MHz": 15.1, "highest_NQR_line_MHz": 3.24}, "Ti3": {"Vzz_1e21_V_per_m2": 1.96, "asymmetry": 0.45, "isotope": "49Ti", "quadrupole_coupling_size_MHz": 11.7, "highest_NQR_line_MHz": 2.46}, "Mo1": {"Vzz_1e21_V_per_m2": -3.81, "asymmetry": 0.76, "isotope": "95Mo", "quadrupole_coupling_size_MHz": 2.03, "highest_NQR_line_MHz": 0.559}, "Mo2": {"Vzz_1e21_V_per_m2": 6.34, "asymmetry": 0.84, "isotope": "95Mo", "quadrupole_coupling_size_MHz": 3.37, "highest_NQR_line_MHz": 0.916}, "Zn": {"Vzz_1e21_V_per_m2": 3.09, "asymmetry": 0.41, "Vzz_axis": "along a", "isotope": "67Zn", "quadrupole_coupling_size_MHz": 9.11, "highest_NQR_line_MHz": 2.65}}}, "structure": {"cell": {"a": 3.199, "b": 4.536, "c": 8.625}, "sites": [["Ti", "1a", 0, 0, 0], ["Ti", "1c", 0, 0, 0.5], ["Ti", "2r", 0, 0.5, 0.2397], ["Mo", "1f", 0.5, 0.5, 0], ["Mo", "2s", 0.5, 0, 0.2563], ["Zn", "1h", 0.5, 0.5, 0.5]], "relaxed_in": "r²SCAN", "starting_structure": "a calculated one from the Alexandria database"}, "ground_state": {"method": "r²SCAN", "program": "dft", "energy_above_hull_meV_per_atom": 55, "magnetic_order": "none"}, "notes_on_the_results": {"notes": ["At Ti1, Ti2, Ti3, Mo1 and Mo2, a coarser mesh of k-points may change the gradient by up to a quarter, or by 0.04 × 10²¹ V/m² where it is small.", "Where the asymmetry is near 1, Vzz's sign and axis say little."]}, "run_times": {"this_property": ["r²SCAN single point with electric field gradients, 2 runs (8 atoms): 18 s (1,400 k-points) and 30 s (3,094 k-points) on 16 vCPUs (AMD EPYC)."]}}